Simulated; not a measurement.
{"formula": "MgCd2Br6", "space_group": "C2/m", "property": "band gap", "method": {"name": "HSE06, without phonons or spin–orbit coupling, but for the values that name the coupling", "program": "dft"}, "notes": ["HSE06's band edges were sought on its k-mesh, at points where the ground state's bands lie at or near their edges, and where its own levels pointed to a narrower gap. So a place that symmetry doesn't fix is usually taken from those bands, and is only rough.", "Coordinates of k are in the reciprocal axes of the conventional cell."], "structure": {"cell": {"a": 16.945, "b": 3.927, "c": 7.78, "beta": 102.07}, "sites": [["Mg", "2a", 0, 0, 0], ["Cd", "4i", 0.3342, 0, 0.6683], ["Br", "4i", 0.1619, 0, 0.0786], ["Br", "4i", 0.1664, 0, 0.5833], ["Br", "4i", 0.5016, 0, 0.7631]], "relaxed_in": "r²SCAN+rVV10", "starting_structure": "a calculated one from the Alexandria database"}, "values": {"band_gap_eV": 4.23, "gap_type": "indirect", "valence_top_at": "near k = (1.12, 0.17, −0.34)", "conduction_bottom_at": "Γ", "least_direct_gap_eV": 4.37, "least_direct_gap_at": "Γ", "band_gap_with_spin_orbit_eV": 4.18}, "ground_state": {"method": "r²SCAN+rVV10", "program": "dft", "energy_above_hull_meV_per_atom": 5, "band_gap_eV": 3.62, "magnetic_order": "none"}, "notes_on_the_results": {"notes": ["The gap with spin–orbit coupling is HSE06's, less the 0.05 eV that the coupling takes from the gap in r²SCAN on this structure."], "on_the_method": {"known_error": "In our tests on ten ionic halides to which it gave 4 to 6 eV, HSE06 was 1.1 to 2.6 eV narrower than the measured band gap."}}, "run_times": {"this_property": ["HSE06 single point with band energies (9 atoms, 25 k-points, bands at 8 k-points): 17 s on 16 vCPUs (Intel Xeon).", "r²SCAN single point, 2 runs (9 atoms): 6 s (36 k-points) and 22 s (160 k-points) on 4 vCPUs (Intel Xeon).", "r²SCAN single point with band energies, 3 runs (9 atoms, 36 k-points): from 10 s (bands at 15 k-points) to 24 s (bands at 89 k-points) on 4 vCPUs (Intel Xeon), summing to 48 s.", "r²SCAN+SOC single point with band energies (9 atoms, 36 k-points, with a search for the band edges over many further k-points): 10 s on 16 vCPUs (Intel Xeon).", "Together these used 12 vCPU-minutes.", "Of these, the runs added for a study of the band edges with spin–orbit coupling (methods run: r²SCAN, r²SCAN+SOC) used 7.7 vCPU-minutes.", "A calculation may also rest on runs that weren't added for it."]}}